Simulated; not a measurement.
{"formula": "NiPt8Cu2", "space_group": "C2/m", "property": "magnetic ground state among collinear orders", "method": {"name": "r²SCAN", "program": "dft", "known_error": "On metals of V to Ni other than oxides and halides in our tests, it told rightly whether a magnet has a net moment or is an antiferromagnet in 82 of 96, made strong magnets' net moments 14% too large on average, and gave moments to 13 of 22 that have no magnetic order. Its competing phases and elements may have used any of our builds. Put on one zero, their energies agreed within 0.13 meV per atom in nine of ten, but about one magnetic run in fifty ended in another state."}, "notes": ["The moments are spins alone, and a site's is that within a sphere whose radius is about 0.4 of its atom's shortest bond.", "A label such as Pt1 counts that element's sites, in the structure's order.", "The values with spin–orbit coupling rest on a further run, with no atom moved and the spins started along c. All the others leave it out.", "Moments that are too large can reverse the polarisation's sign, as they do in iron.", "In our tests r²SCAN made most magnetic metals' net moments too large, a few by over half. A weak moment can be several times too large, and even a large one may not be real."], "caution": "Some of these results are doubtful; see the notes after them.", "values": {"magnetic_order": "ferromagnetic", "kind_of_order_is_decided_in_this_method": false, "net_moment_μB_per_formula_unit": 1.85, "magnetisation_T": 0.14, "site_moments_μB": {"Ni": 1.13, "Pt1": 0.1, "Pt2": 0.08, "Pt3": 0.11, "Pt4": 0.1}, "spin_polarisation_at_fermi_level_percent": -17, "with_spin_orbit": {"sizes_of_spin_moments_μB": {"Ni": 1.06}, "net_spin_moment_μB_per_formula_unit": 1.62}, "without_it_on_the_same_k_points": {"sizes_of_spin_moments_μB": {"Ni": 1.13}, "net_spin_moment_μB_per_formula_unit": 1.84}, "list_of_orders": [{"order": "parallel spins", "energy_meV_per_magnetic_atom": 0}, {"order": "spins opposed in none of the Ni–Ni pairs at 3.87 Å, none at 6.10 Å and all at 7.21 Å", "energy_meV_per_magnetic_atom": 1.9}, {"order": "spins opposed in none of the Ni–Ni pairs at 3.87 Å, all at 6.10 Å and none at 7.21 Å", "energy_meV_per_magnetic_atom": 7.6}, {"order": "spins opposed in none of the Ni–Ni pairs at 3.87 Å, all at 6.10 Å and all at 7.21 Å", "energy_meV_per_magnetic_atom": 8.5}, {"order": "spins opposed in all of the Ni–Ni pairs at 3.87 Å, all at 6.10 Å and half at 7.21 Å", "energy_meV_per_magnetic_atom": 22}]}, "structure": {"cell": {"a": 13.882, "b": 3.872, "c": 6.099, "beta": 105.66}, "sites": [["Ni", "2a", 0, 0, 0], ["Pt", "4i", 0.0942, 0, 0.4451], ["Pt", "4i", 0.182, 0, 0.9122], ["Pt", "4i", 0.3638, 0, 0.8155], ["Pt", "4i", 0.4521, 0, 0.2736], ["Cu", "4i", 0.2728, 0, 0.3668]], "relaxed_in": "r²SCAN", "starting_structure": "a calculated one from the Alexandria database"}, "ground_state": {"method": "r²SCAN", "program": "dft", "energy_above_hull_meV_per_atom": 38}, "notes_on_the_results": {"notes": ["By their coarse meshes of k-points, the list's energies can be several meV off.", "The polarisation is averaged over about 0.1 eV, and is negative since it favours the minority spin.", "The magnetic order is undecided, since the lowest states are too close to rank with confidence. One of them has opposed spins and no net moment, and the values are for another.", "This is the lowest state found from eight collinear starts. The list's distances and energies, per Ni, are from rougher runs with fewer k-points, on the structure relaxed from parallel spins. With the full k-points, and relaxed only where that promised a gain, the best other state lies 2.5 meV per Ni higher. The list leaves out further states, from +10.4 up."]}}